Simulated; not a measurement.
{"material": "amorphous ScTaO₄ on monolayer MoS₂", "family": "amorphous insulators on monolayer channels", "design": {"channel": "MoS2", "host": "Ta", "guest": "Sc", "share": 0.5, "nitrogen": 0}, "what": "one cell of amorphous ScTaO₄", "formula": "Sc17Ta17O68", "method": "Quenched from the melt with the learned potential PET-MAD, which also gave the vibrations, and relaxed with its cell in r²SCAN (our DFT code). The gap with vibrations is from one snapshot, so its difference from the gap at rest is noisy. A gap is at Γ. It passes over one filled level for every 20 anions, and up to as many empty ones that are spread over fewer than ten atoms. The optical permittivity is from r²SCAN in VASP.", "check_against_measurements": {"summary": "This method failed its check, against 20 barriers for holes by photoemission on MoS₂ and WS₂ of one or more layers. A change of insulator was 1.31 eV off (root mean square), where 0.5 was allowed and predicting no change gives 1.28. The values were 1.0 eV off, and the worst, one each of TiO₂ and ZnO, 2.5 eV. Three changes of channel on silica were 0.95 eV off, against 0.57. Six conduction edges by internal photoemission were from 0.4 eV too low to 1.4 eV too high. These figures are from before hydrogen was tethered to the anions in the melt. The channel's gap, which the barrier for electrons subtracts, is unchecked, as are the density, the permittivity and the bonds.", "properties": {}}, "caveats": ["By our own rule, a cell is partly crystallised if its cations' strongest Bragg peak is over half a perfect crystal's. Glassy ones have 0.15 to 0.4 of it, and some lie between.", "The hybrid's gaps of these glasses can miss those of real films by about 2 eV either way. Silica's is 9.9 eV against a measured 8.9 (Afanas'ev and Stesmans, 2000)."], "quench_ps": 13.8, "partly_crystallised": false, "density_g_cm3": 5.708, "optical_permittivity_zz": 3.897, "gap_ev": {"r2scan": 4.114, "hse06": 5.227, "dielectric_dependent_pbe0": 6.058, "dielectric_dependent_pbe0_with_vibrations": 5.892}, "cations": {"Sc": {"anions_around": 5.941, "median_bond_angstrom": 2.124}, "Ta": {"anions_around": 5.882, "median_bond_angstrom": 1.986}}, "largest_force_left_ev_angstrom": 0.027, "structure_from_learned_potential": {"lattice_angstrom": [[11.291, 0.0, 0.0], [0.0, 11.291, 0.0], [0.0, 0.0, 11.291]], "sites_fractional": [["O", 0.9919, 0.8271, 0.0865], ["Sc", 0.5338, 0.4937, 0.3116], ["Sc", 0.6852, 0.0654, 0.298], ["O", 0.7026, 0.8255, 0.9512], ["Sc", 0.6368, 0.6175, 0.5506], ["O", 0.8198, 0.562, 0.3348], ["O", 0.2121, 0.1542, 0.5671], ["Sc", 0.2228, 0.5957, 0.3764], ["O", 0.723, 0.332, 0.6495], ["O", 0.9635, 0.4572, 0.8155], ["Ta", 0.0162, 0.9444, 0.9584], ["O", 0.319, 0.1162, 0.3679], ["O", 0.2753, 0.7915, 0.7595], ["O", 0.7592, 0.077, 0.7117], ["O", 0.1953, 0.4179, 0.375], ["Ta", 0.3296, 0.1745, 0.6982], ["O", 0.8578, 0.0905, 0.2566], ["O", 0.6402, 0.4803, 0.1448], ["Ta", 0.5917, 0.8102, 0.0946], ["O", 0.8588, 0.0269, 0.9891], ["O", 0.1235, 0.3623, 0.9323], ["Sc", 0.6456, 0.2084, 0.7603], ["O", 0.3006, 0.1265, 0.8576], ["O", 0.5767, 0.6009, 0.7226], ["O", 0.9235, 0.6001, 0.1406], ["O", 0.0785, 0.4527, 0.5833], ["O", 0.9184, 0.8337, 0.8606], ["O", 0.9405, 0.121, 0.5439], ["O", 0.5357, 0.6881, 0.9875], ["O", 0.3529, 0.1134, 0.0892], ["Ta", 0.9181, 0.1486, 0.7121], ["Ta", 0.1671, 0.7195, 0.6555], ["Ta", 0.5252, 0.0784, 0.0465], ["O", 0.4858, 0.2133, 0.6814], ["O", 0.0051, 0.6892, 0.6226], ["O", 0.3535, 0.0038, 0.6745], ["O", 0.2674, 0.6748, 0.5338], ["Ta", 0.8109, 0.4659, 0.2034], ["O", 0.6079, 0.4481, 0.4719], ["Sc", 0.4528, 0.7527, 0.3753], ["O", 0.0615, 0.1074, 0.0382], ["O", 0.6088, 0.6556, 0.3632], ["O", 0.0394, 0.6006, 0.3615], ["O", 0.1249, 0.4953, 0.1349], ["O", 0.7305, 0.7428, 0.16], ["Ta", 0.6378, 0.3548, 0.026], ["Sc", 0.7598, 0.7557, 0.3513], ["O", 0.2672, 0.3324, 0.726], ["O", 0.7957, 0.7004, 0.5204], ["Ta", 0.0291, 0.7186, 0.2322], ["Sc", 0.8571, 0.7167, 0.9989], ["O", 0.3542, 0.8944, 0.4521], ["Ta", 0.7976, 0.4408, 0.7916], ["Ta", 0.1152, 0.3599, 0.2466], ["O", 0.4957, 0.8263, 0.2254], ["Sc", 0.7572, 0.9603, 0.8525], ["O", 0.0479, 0.2387, 0.337], ["O", 0.6457, 0.982, 0.1215], ["Ta", 0.6019, 0.7226, 0.8285], ["Ta", 0.1243, 0.4203, 0.7435], ["O", 0.9489, 0.3591, 0.1634], ["O", 0.1027, 0.9944, 0.3772], ["O", 0.3903, 0.5925, 0.328], ["O", 0.1552, 0.8839, 0.5855], ["Ta", 0.377, 0.2001, 0.2445], ["Sc", 0.2077, 0.1953, 0.9973], ["O", 0.4387, 0.3446, 0.288], ["O", 0.7139, 0.8187, 0.7309], ["Sc", 0.8514, 0.7135, 0.7103], ["O", 0.2299, 0.2725, 0.1642], ["Ta", 0.0097, 0.4803, 0.0051], ["Sc", 0.402, 0.8359, 0.6259], ["O", 0.6415, 0.3824, 0.8608], ["Sc", 0.8957, 0.1581, 0.1024], ["Sc", 0.053, 0.2789, 0.5092], ["Sc", 0.9247, 0.0001, 0.3926], ["O", 0.5222, 0.7519, 0.5415], ["O", 0.1798, 0.5761, 0.7554], ["O", 0.4884, 0.8376, 0.7881], ["O", 0.461, 0.9312, 0.9994], ["Sc", 0.9284, 0.5561, 0.5006], ["O", 0.0167, 0.628, 0.9455], ["O", 0.7332, 0.2362, 0.0767], ["Ta", 0.727, 0.3261, 0.4765], ["O", 0.997, 0.0379, 0.7988], ["O", 0.6121, 0.0933, 0.8998], ["O", 0.8282, 0.4487, 0.0008], ["O", 0.8372, 0.2648, 0.8191], ["Sc", 0.3361, 0.9324, 0.8592], ["O", 0.8915, 0.3703, 0.4809], ["O", 0.8118, 0.534, 0.6521], ["O", 0.7443, 0.3484, 0.2994], ["O", 0.04, 0.2654, 0.697], ["O", 0.7456, 0.9303, 0.3859], ["O", 0.1761, 0.9223, 0.9344], ["O", 0.5011, 0.269, 0.0286], ["Ta", 0.225, 0.9994, 0.4814], ["O", 0.9405, 0.819, 0.3266], ["O", 0.7734, 0.6191, 0.8559], ["O", 0.6796, 0.1744, 0.4457], ["O", 0.1877, 0.7338, 0.2548], ["O", 0.5303, 0.131, 0.2224]]}, "structure_after_r2scan": {"lattice_angstrom": [[11.714, 0.241, -0.314], [0.241, 10.709, -0.272], [-0.314, -0.272, 11.448]], "sites_fractional": [["O", 0.9898, 0.8208, 0.0917], ["Sc", 0.5464, 0.4924, 0.314], ["Sc", 0.6952, 0.0709, 0.2899], ["O", 0.6915, 0.8343, 0.9328], ["Sc", 0.6484, 0.6475, 0.5527], ["O", 0.8468, 0.5451, 0.3338], ["O", 0.2022, 0.1575, 0.5645], ["Sc", 0.2568, 0.6443, 0.3781], ["O", 0.7118, 0.3274, 0.6483], ["O", 0.9588, 0.4539, 0.8067], ["Ta", 0.0243, 0.9389, 0.9718], ["O", 0.3159, 0.102, 0.3614], ["O", 0.249, 0.8132, 0.7536], ["O", 0.7628, 0.0529, 0.7412], ["O", 0.2533, 0.4535, 0.3649], ["Ta", 0.32, 0.1592, 0.7014], ["O", 0.8667, 0.0973, 0.2841], ["O", 0.6651, 0.4873, 0.1174], ["Ta", 0.5938, 0.8209, 0.0775], ["O", 0.8799, 0.0401, 0.02], ["O", 0.1141, 0.3547, 0.9386], ["Sc", 0.6413, 0.2044, 0.7491], ["O", 0.2872, 0.0949, 0.8477], ["O", 0.5652, 0.5871, 0.7056], ["O", 0.8953, 0.5892, 0.1295], ["O", 0.0708, 0.4321, 0.5799], ["O", 0.9023, 0.841, 0.8736], ["O", 0.9226, 0.0857, 0.5572], ["O", 0.5383, 0.6898, 0.9734], ["O", 0.3575, 0.1367, 0.0818], ["Ta", 0.9167, 0.1248, 0.7222], ["Ta", 0.1574, 0.7167, 0.6532], ["Ta", 0.5244, 0.107, 0.055], ["O", 0.4735, 0.1912, 0.7066], ["O", 0.9981, 0.6906, 0.6273], ["O", 0.3418, 0.9952, 0.6163], ["O", 0.2739, 0.6557, 0.5586], ["Ta", 0.814, 0.446, 0.1992], ["O", 0.6055, 0.467, 0.4811], ["Sc", 0.4798, 0.7799, 0.3564], ["O", 0.0783, 0.1002, 0.0587], ["O", 0.6245, 0.6616, 0.3534], ["O", 0.0645, 0.5782, 0.3504], ["O", 0.1056, 0.5263, 0.1348], ["O", 0.7314, 0.756, 0.1459], ["Ta", 0.6611, 0.343, 0.01], ["Sc", 0.7746, 0.7388, 0.3361], ["O", 0.2529, 0.3205, 0.7419], ["O", 0.8079, 0.7013, 0.5085], ["Ta", 0.0378, 0.6978, 0.2148], ["Sc", 0.843, 0.7213, 1.0], ["O", 0.3233, 0.8478, 0.4235], ["Ta", 0.7929, 0.4374, 0.7833], ["Ta", 0.1295, 0.4118, 0.274], ["O", 0.5047, 0.8506, 0.2039], ["Sc", 0.7557, 0.9959, 0.9088], ["O", 0.0629, 0.2934, 0.3548], ["O", 0.6593, 0.003, 0.1042], ["Ta", 0.5938, 0.7144, 0.812], ["Ta", 0.1091, 0.4131, 0.7382], ["O", 0.9611, 0.3587, 0.161], ["O", 0.0838, 0.0385, 0.3937], ["O", 0.4103, 0.6176, 0.3187], ["O", 0.1444, 0.8691, 0.5531], ["Ta", 0.3671, 0.2051, 0.2522], ["Sc", 0.2015, 0.2015, 0.0069], ["O", 0.4445, 0.34, 0.3071], ["O", 0.6942, 0.78, 0.7015], ["Sc", 0.8527, 0.7171, 0.7198], ["O", 0.2243, 0.2886, 0.1767], ["Ta", 0.9939, 0.4713, 0.9995], ["Sc", 0.3872, 0.8105, 0.6137], ["O", 0.6437, 0.3825, 0.8497], ["Sc", 0.9293, 0.1647, 0.1462], ["Sc", 0.0353, 0.2338, 0.5109], ["Sc", 0.9223, 0.9718, 0.4013], ["O", 0.5229, 0.777, 0.5296], ["O", 0.1648, 0.5752, 0.7594], ["O", 0.4667, 0.8264, 0.7788], ["O", 0.4755, 0.9518, 0.9843], ["Sc", 0.9277, 0.5477, 0.501], ["O", 0.994, 0.627, 0.9466], ["O", 0.768, 0.2591, 0.1127], ["Ta", 0.7182, 0.3308, 0.476], ["O", 0.0115, 0.0271, 0.8187], ["O", 0.6339, 0.1494, 0.9259], ["O", 0.8329, 0.422, 0.9745], ["O", 0.8386, 0.2568, 0.8106], ["Sc", 0.3262, 0.91, 0.885], ["O", 0.8773, 0.3507, 0.4863], ["O", 0.8128, 0.5352, 0.6482], ["O", 0.71, 0.37, 0.3056], ["O", 0.029, 0.2449, 0.6976], ["O", 0.7495, 0.9235, 0.3698], ["O", 0.1786, 0.8948, 0.9633], ["O", 0.5187, 0.2958, 0.0538], ["Ta", 0.2238, 0.993, 0.4706], ["O", 0.9481, 0.7947, 0.3225], ["O", 0.7643, 0.6141, 0.8547], ["O", 0.67, 0.1729, 0.4415], ["O", 0.1809, 0.7488, 0.2461], ["O", 0.5215, 0.1223, 0.2249]]}, "run_times": ["r²SCAN and HSE06 on the channel in our DFT code, 2 runs (3 to 12 atoms): 8 to 30 s each on 16 vCPUs (AMD EPYC, Intel Xeon).", "melt, quench and vibrations of the glass with PET-MAD, 6 runs (102 atoms): 1,487 to 1,581 s each on 4 vCPUs (AMD EPYC).", "r²SCAN relaxation of the glass in our DFT code, 6 runs (102 atoms): 207 to 460 s each on 16 vCPUs (AMD EPYC).", "levels of the glass in our DFT code, once with HSE06 and twice with dielectric-dependent PBE0, 6 runs (102 atoms): 228 to 411 s each on 16 vCPUs (AMD EPYC).", "melt and quench of the film with PET-MAD, 16 runs (126 atoms): 1,460 to 3,200 s each on 4 vCPUs (AMD EPYC).", "relaxation of the sheet on the film with PET-MAD and D3, 16 runs (162 atoms): 313 to 910 s each on 4 vCPUs (AMD EPYC).", "r²SCAN+rVV10 relaxation of the stack in our DFT code, 15 runs (162 atoms): 59 to 222 s each on 16 vCPUs (AMD EPYC, Intel Xeon).", "r²SCAN+rVV10 relaxation of the stack in our DFT code, with no result as it stopped with an error, 2 runs: 212 to 232 s each on 16 vCPUs (Intel Xeon)."]}